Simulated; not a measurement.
{"formula": "PtAuSn2", "space_group": "P-3m1", "property": "Mössbauer parameters", "of": {"nucleus": "119Sn"}, "method": {"name": "r²SCAN", "program": "dft", "known_error": "In our tests its isomer shifts missed 27 measured ones by 0.12 mm/s on average, and its splittings were typically a quarter off, and too large for tin(II)."}, "notes": ["The parameters are for atoms at rest. Velocities are for the γ ray of 23.87 keV. The splitting has the sign of eQVzz, for the excited level's tabulated quadrupole moment Q of −132 mb (Stone, IAEA, INDC(NDS)-0833, 2021).", "The isomer shift is against CaSnO₃ or SnO₂, from the density at the nucleus by a straight line that is fitted to the measured shifts of 27 sites. How well it ranks similar crystals hasn't been tested.", "Spin–orbit coupling is left out, which can move the gradients at and beside Pt, Au and Sn. In our tests it moved some heavy elements' by next to nothing, and Bi's in Bi₂Se₃ by over half."], "structure": {"cell": {"a": 4.23, "c": 5.548}, "sites": [["Pt", "1a", 0, 0, 0], ["Au", "1b", 0, 0, 0.5], ["Sn", "2d", "1/3", "2/3", 0.2287]], "relaxed_in": "r²SCAN", "starting_structure": "a calculated one from the Open Quantum Materials Database"}, "values": {"sites": {"Sn": {"isomer_shift_mm_per_s": 1.96, "quadrupole_splitting_mm_per_s": -0.32, "Vzz_1e21_V_per_m2": 3.8, "asymmetry": 0, "Vzz_axis": "along c"}}}, "ground_state": {"method": "r²SCAN", "program": "dft", "energy_above_hull_meV_per_atom": 12, "magnetic_order": "none"}, "notes_on_the_results": {"notes": ["By Löwdin's projections, Sn's valence shell holds 1.58 s and 2.64 p electrons, of which the p orbital along the axis of Vzz holds 0.86 electrons, and the two across it 0.89 each on average. These counts move charge from anions to cations, so they compare only between sites with like neighbours, and to about 0.03 electron. In our tests an imbalance of under 0.2 electron followed the gradient poorly. In a few test crystals an s electron was worth about +3.6 mm/s of shift, and a p electron −0.4."]}, "run_times": {"this_property": ["r²SCAN single point with electric field gradients, 2 runs (4 atoms): 11 s (5,445 k-points) and 21 s (13,122 k-points) on 16 vCPUs (AMD EPYC).", "r²SCAN single point (4 atoms, 2,916 k-points): 28 s on 4 vCPUs (AMD EPYC).", "Together these used 10 vCPU-minutes."]}}